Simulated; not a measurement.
{"formula": "Ag2CdSiSe2S2", "space_group": "Fmm2", "property": "large polarons", "method": {"name": "r²SCAN, by Fröhlich's model and Feynman's solution of it, from the band masses, the Born charges and the vibrations at Γ", "program": "dft", "known_error": "In our tests on six simple semiconductors and halides, the electrons' coupling lay within 20% of the value that follows from measurements in five (listed by Devreese, arXiv:cond-mat/0004497) and was half of it in CuCl (whose measured phonon we took from memory), and holes, edges of d or f bands and compounds of Pb, Bi or Po weren't tested."}, "notes": ["Spin–orbit coupling is left out. Where an edge is made of the levels of Se, other than s levels, it can change that carrier's mass severalfold, and the other values change with the mass.", "Masses are in electron masses, at the polar phonons' energy from each band edge, and α is the Fröhlich coupling. The model leaves out short-range forces, which can trap a carrier whatever its α.", "Here k is in the reciprocal vectors of the cell that is given.", "The remaining notes are on the crystal's structure and ground state.", "r²SCAN puts Cu's and Ag's filled d levels too high, so such a compound's gap is typically 0.6 to 1.1 eV too narrow, and can close."], "caution": "Some of these results are doubtful; see the notes after them.", "values": {"electron_frohlich_coupling": 0.497, "electron_polaron_binding_meV": 13, "electron_polaron_mass_m_e": 0.18, "hole_frohlich_coupling": 1.18, "hole_polaron_binding_meV": 31, "hole_polaron_mass_m_e": 1.0, "mean_longitudinal_polar_phonon_meV": 26}, "structure": {"cell": {"a": 7.944, "b": 8.165, "c": 11.811}, "sites": [["Ag", "8b", 0.25, 0.25, 0], ["Cd", "4a", 0, 0, 0.2357], ["Si", "4a", 0, 0, 0.7329], ["Se", "8c", 0, 0.2212, 0.8516], ["S", "8d", 0.2168, 0, 0.6246]], "relaxed_in": "r²SCAN", "starting_structure": "a calculated one from the Open Quantum Materials Database"}, "ground_state": {"method": "r²SCAN", "program": "dft", "energy_above_hull_meV_per_atom": 38, "magnetic_order": "none"}, "notes_on_the_results": {"notes": ["ε∞ is 6.48 and ε₀ is 9.68, and 1/ε∞ − 1/ε₀, as a mean over directions, is 0.0509. The longitudinal polar modes that screen most lie between 17 and 61 meV. One mean stands for them only roughly.", "Electrons, at Γ: the conductivity mass is 0.17, and α uses ⟨√m⟩² = 0.17. Summed over the polar modes, α is 0.50, and with a mean phonon of 26 meV the length √(ħ/2mω) is 29.4 Å. The polaron is bound by 13.2 meV, and its mass is 0.18.", "Holes, at the zone-boundary point k = (1, 0, 0): the conductivity mass is 0.75, and α uses ⟨√m⟩² = 1.0. Summed over the polar modes, α is 1.18, and with a mean phonon of 26 meV the length √(ħ/2mω) is 11.9 Å. The polaron is bound by 31.4 meV, and its mass is 1.0. With the band's anisotropy, the coupling is taken to add to the polaron's mass as α = 1.68 would in a round band. By direction and band, the masses run from about 0.33 to 6.0 or more, so one mass stands for them only roughly.", "With so narrow a calculated gap, ε∞ and a light band's mass can be far off, and the polarons' values with them."]}, "run_times": {"this_property": ["r²SCAN DFPT Γ-point phonons, permittivity and Born charges with their ground state (8 atoms, 128 k-points, 432-point k-mesh for the density and further k-points of its own for the field's response): 88 s on 16 vCPUs (AMD EPYC).", "r²SCAN single point with band energies, 2 runs (8 atoms, 128 k-points, bands at 56 k-points): 19 to 20 s each on 4 vCPUs (AMD EPYC).", "Together these used 26 vCPU-minutes."]}}